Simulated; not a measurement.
{"film": "RuAl", "face": "RuAl(100)", "precursor": "Ru(chd)(CO)3", "co_reactants": ["Al(CH3)2Cl", "H2"], "abbreviations": {"chd": "1,3-cyclohexadiene, C6H8", "C6H6": "benzene, C6H6"}, "about": "A calculated cycle of thermal atomic layer deposition (ALD), in growth on one face of the film itself, so it says nothing of nucleation on another material. Its values are calculated, and use a measurement only where they say so. The precursor and the process may never have been tried, and volatility wasn't calculated. * marks an adsorbed species, (g) a gas and (s) a solid. Formulas show which atoms are joined, and no multiple bonds.", "caveat": "In rev-vdW-DF2's tests of this slab with Cl, CO and an adatom, a finer k-mesh than the energies' moved an energy of adsorption by up to 0.02 eV (0.9%), a wider cell (where the site was the same) by 0.02 eV (0.9%), and more held layers by 0.02 eV (1.2%), where the percentages are of those energies' mean size.", "series": ["Thermal ALD on RuAl(100) with Al(CH3)2Cl and then H2, in which the metal's precursor changes", "Thermal ALD on RuAl(100) from Ru(chd)(CO)3, in which the co-reactant changes", "Thermal ALD from Ru(chd)(CO)3 and Al(CH3)2Cl and then H2, in which the film or its face changes"], "conditions": "Ru(chd)(CO)3 at 10 Pa for 2 s, then Al(CH3)2Cl at 100 Pa for 10 s, then H2 at 100 Pa for 10 s, each followed by 5 s in vacuum. Single Al(CH3)2Cl units are in equilibrium with larger molecules, which are taken to land as such units with no barrier.", "method": {"slab": "The slab was cut from the crystal at rev-vdW-DF2's lattice (a = 2.993 Å), and is 8.8 Å thick, with its lowest 57% of atoms held and Al outermost. In rev-vdW-DF2 it had the lowest surface energy of 8 endings of 5 low-index faces that aren't polar, each in its smallest cell, at chemical potentials midway between those of the film's equilibria with its two neighbouring solids.", "dft": "Plane-wave PAW DFT in our DFT code. Each adsorbed fragment and each step was calculated alone on a slab about 11 to 14 Å wide. Learned potentials proposed poses and paths, and rev-vdW-DF2 gave the structures and the adsorbates' harmonic vibrations. r²SCAN+rVV10, optB88-vdW and RPBE are single points on those. optB88-vdW is close kin to rev-vdW-DF2, so their agreement shows little. RPBE has no dispersion, and can leave a molecule unbound on those structures, which acts as a false barrier to its landing, so its kinetics means little for bulky precursors.", "network": "The steps were listed by rule: the loss of each ligand, the scissions of small fragments, chosen transfers of H and of ligands, and the ways to volatile products. A step outside that list may be faster. A metal complex or silane that any of our cycles doses is taken only in the pose in which it lands, even where a step makes it on the face. Some have a form that is lower by 0.2 to about 2 eV, so such a step can be far too slow. A larger ligand breaks down only by the one or two routes that a rough search with the learned potential PET-MAD found easiest, and takes H in one order. That choice matters: for one Ru precursor, adding other cycles' carbon fragments cut the growth 7 to 600 times, and the precursor's own deposition thousands of times. The co-reactant by itself runs on all this cycle's steps, which depend on the precursor's ligands, so its own deposit, and whether growth counts as self-limited, can differ greatly between cycles on one face.", "rates": "Harmonic transition-state theory, on the adsorbates' own modes less a saddle's lowest, with those under 50 cm⁻¹ raised to that, and ideal gases with their full entropy. There's no tunnelling, and equivalent paths count once. Diffusion and a molecule's landing in its adsorbed state are assumed to have no barrier. An atom joins or leaves a solid, with no barrier, as a bare adatom. On a flat face a lone one usually lies well above the solid, so the last ligand may leave more easily at a real step or island. A metal atom can also do so with one of the face's O, as at a kink, and in a further run with one halogen. Either can give etching, which may or may not be real. Where DFT's layers of a compound film's own elements, or of Al or Zn, gather into islands, atoms also pass straight between those and the solids, which can speed etching as well as growth, though a step's values are a lone adatom's. Other atoms first have to leave theirs.", "simulation": "Our own mean-field rate equations, with 15 sites a nm² and nothing fitted to measurements, ran from the clean face for up to 100 cycles. Residues can go on building up for thousands, so even a growth that isn't marked as still changing may later fall, or stop. By-products never return, one with a metal, Si or B but no C or H leaves no faster than its vapour pressure in that functional allows (where it isn't also a reactant, and the calculated solids and 100 Pa of O2 can make it up; RPBE's is often many powers of ten above the others', and can give false etching), and the face keeps its structure. In a cycle, residues stay on top and block the face, and a solid that their chemical potentials favour is only noted. The precursor was also run by itself, on the steps that all its cycles on this face share, and once more with its metal's carbides, nitrides, oxides and phosphides free to grow and one atomic layer of the film within reach. Any carbon of its own can also become graphite, with no barrier, in a third such run, and in no other. In those three its own O, and its N except on a nitride, are crowded as its other fragments are. No other solid has a surface of its own, so the model can miss the growth of an oxide that ends a real window. The cycles ended sooner only where they repeated exactly, or were very slow to integrate. Any others are marked as still changing if their deposit varied by over 5% plus 0.005 atoms a nm² in the last 30, unless they swing. A swing's mean can depend on the time steps. The metal and each calculated compound of the film's two elements can grow, with no barrier to nucleation or to mixing, though a bare metal atom reaches a compound only through its pure solid, and one atomic layer of the earlier film can react in each cycle, or in the whole of a reactant's run by itself. Many windows rest on that depth. Bare foreign adatoms that are under 1e-20 a site name no solid, unless the face also holds islands of them, or bare carbon chains. A gas whose solids weren't calculated is assumed to have another halide's vapour pressure: RuCl3 takes RuI3's. In rev-vdW-DF2 at 300 °C, 37 pairs of one metal's like chlorides, bromides and iodides, of which at least one was under 100 Pa, differed by a mean 0.8 powers of ten (6% of the free energy of vaporisation), and Mo's and Rh's fluorides by up to 4.", "crowding": "A fragment's binding weakens as in DFT's layers of it, or of one with the same two or more atoms other than H, and steeply beyond the densest, which a small cell can make too sharp for a large ligand. Any other, and NH3, is raised by the layer's spreading pressure times its van der Waals footprint, and if it's volatile by at most its binding. Any attraction in DFT's layers is left out, unless single atoms gather into islands. A gas with a calculated vapour pressure counts as volatile above 1e-4 Pa, a sharp switch that can itself start or stop the growth. Only this cycle's own layers lend their curves, so another cycle on this face may crowd the same fragment differently. A molecule that may lie on top of the layer takes almost no room, so one that evaporates slowly can pile up past a layer. A metal complex's saddle is raised as its reactants are, and any other by the mean of its two sides. There are no hydrogen bonds between unlike species, so NH3 and H2O are hindered too much. In 5678 of our rev-vdW-DF2 calculations of a fragment or a saddle in a layer of another, made after this rule was chosen, the mean rise was 0.52 eV, and 0.80 eV by this rule, whose mean error was 0.50 eV (77% of the rises' mean size). 40% of those layers were of O, CO, Cl or F, and 75% on pure metals. A full layer can jam, since a step's products need their whole size in it, which can give a false lack of growth. Growth can be very sensitive to those sizes: making one residue 7% smaller cut one cycle's a hundredfold, and giving fragments that differ only in H their own sizes, in place of one, moved some onsets by over 200 K, in several functionals alike. The model also assumes that H crowds only H, that bare metal atoms crowd only each other, that a co-reactant's own O, N, halogen, Si, B, Al or Zn species crowd only each other (but for O beside a halide or oxide precursor), and that all the rest crowd each other. In DFT's layers those groups do crowd each other. The assumption stands in for a real layer's defects and for reactions on top of it, so the groups' amounts can add up to more than a real face holds. One further run has a single group. Where a layer was calculated in two cells, and its lone fragment binds more strongly in the wider one than in the narrower, that gain is left out, as is any smaller repulsion."}, "checks_against_measurements": ["This model missed our pass mark against published processes (70% of each outcome right, and temperatures within 50 K, better than guessing their median and 75% in order). So did an earlier version, whose cases guided its changes. It ran at its own doses, on flat faces, and is fitted to no case, but wasn't built blind to any. Growth counted, self-limited or not, at any temperature that the paper tried, unless one foreign solid stayed favoured. The figures are rev-vdW-DF2's. Its new cases are too few for a pass. Of 6 processes that grew the metal, it grew it in 3, but all of those are just old cases with one more dose. In 6 that grew an oxide or a nitride, it grew no metal, but nothing else either. For 7 precursors, its temperatures of decomposition were a mean 219 K from the published ones (42% of the absolute temperature; +162 K with its sign), or 120 K (23%; +40 K) if their carbon can become graphite, against 85 K for guessing their median. Many of the published ones are only upper bounds, and one is disputed. On the old cases, which are no test of the changes, it grew the metal in 19 of the 24 that did (RPBE in 4, and rev-vdW-DF2 in 2 if every adsorbate crowds every other), and wrongly in 3 of the 11 that didn't. It was off by 78 K (16%; +58 K) in 18 lowest reported temperatures of growth, against 47 K for guessing, and by 267 K (50%; +255 K) in 8 of decomposition, or 126 K (24%; +37 K) with graphite, against 86 K. Temperatures outside 50 to 650 °C count as those ends, and without graphite 9 of the 15 precursors didn't decompose below 650 °C. Most of the processes that grew the metal burn the ligands of Ru, Rh or Ir, and none confirms the model's growth from a chloride, or of a silicide or an aluminide.", "Against the tabulated enthalpies of 26 whole reactions of 12 precursors (halides, carbonyls and RuO₄), for each molecule of precursor, the mean absolute error was 1.57 eV (47% of the mean size) in rev-vdW-DF2, 1.59 (47%) in r²SCAN+rVV10, 1.94 (57%) in optB88-vdW and 1.76 (52%) in RPBE. Every one was too far uphill in every method, so the methods' spread doesn't show this error. VASP repeated three of them in all but RPBE, and was a further 0.05 to 0.36 eV uphill (2% to 13% of the error). In rev-vdW-DF2, 93 differences between them of over 0.3 eV (5.1 on average) were 15% off, and 95% had the right sign. So rev-vdW-DF2 missed our pass mark (0.5 eV and 15%). For 3 that burn two precursors' ligands, the mean absolute error was 5.53 eV (8.9% of the mean size) in rev-vdW-DF2, 4.46 (7.1%) in r²SCAN+rVV10, 5.67 (9.1%) in optB88-vdW and 4.88 (7.8%) in RPBE. So rev-vdW-DF2 missed our pass mark (the same).", "Against 15 barriers of small molecules on Ru, Rh, Ir and NiAl, derived from measurements (three are those of functionals that match molecular beams, one of them RPBE), the mean absolute error was 0.41 eV (46% of the mean size) in rev-vdW-DF2, 0.50 (55%) in r²SCAN+rVV10, 0.35 (39%) in optB88-vdW and 0.16 (18%) in RPBE. On average rev-vdW-DF2 put the 7 from the gas 0.56 eV (77%) too low, the 5 splittings on the surface 0.29 eV (31%) too low and the 3 recombinations 0.28 eV (22%) too high. In rev-vdW-DF2, 29 differences between them of over 0.2 eV (0.87 on average) were 58% off, and 86% had the right sign. So rev-vdW-DF2 missed our pass mark (0.2 eV and 25%, with differences under 50% off and 85% right in sign). RPBE met it. Trends between faces are barely tested. No measured case had a halogen, a precursor or a large ligand, or was on Mo or a silicide.", "Against 9 binding energies of H, O and small molecules on Ru, Rh and Ir, derived from measurements, the mean absolute error was 0.33 eV (29% of the mean size) in rev-vdW-DF2, 0.49 (43%) in r²SCAN+rVV10, 0.33 (29%) in optB88-vdW and 0.29 (25%) in RPBE. In rev-vdW-DF2, all of them were too strong. RPBE's error is mostly that of NH₃ and two alkanes, which it binds too weakly or not at all. In rev-vdW-DF2, 7 differences between them of over 0.2 eV (0.61 on average) were 25% off, and 100% had the right sign. So rev-vdW-DF2 missed our pass mark (0.2 eV and 25%, with differences under 50% off and 85% right in sign). Trends between faces are barely tested. No measured case had a halogen, a precursor or a large ligand, or was on Mo or a compound."], "this_network": {"fragments": 93, "steps": {"with a saddle": 119, "with no saddle on their lowest proposed path": 4, "with an estimated top": 5, "dropped, since a fragment of theirs falls apart by itself": 1}, "layers": 16}, "how_steps_are_given": "Each functional's list is the reaction energy and the barrier (electronic, in eV), and log10 of the rate constant per second at 200, 300 and 400 °C. All are for the bare face, and count from reactants that lie apart, so crowding changes them. A rate is the constant times each reactant's coverage, and a landing's is for one site at its dose's pressure. The bonds and the prefactor are rev-vdW-DF2's, and the prefactor goes with the electronic barrier at 300 °C. The lists of fastest steps rank only scissions, chosen transfers and desorption, and not additions or most other reverse steps, which may be faster.", "cycle": {"simulation": "rev-vdW-DF2's at 400 °C", "outcome": "self-limited growth, off the film's composition, with solid C favoured", "its last cycle's balance for each Ru atom, to two figures, without traces but with side reactions, which an endless supply of gas can make huge": "Ru(chd)(CO)3(g) + 39 [Al(CH3)2Cl]2(g) + 140000 Al(CH3)2Cl(g) → 0.085 Ru4Al13(s) + 0.64 RuAl2(s) + 0.019 RuAl6(s) + 67000 Al(CH3)3(g) + 2.3 AlH(CH3)2(g) + 67000 Al(CH3)Cl2(g) + 1.4 AlCl3(g) + 72 AlCl(g) + 0.29 chd(g) + 0.72 C6H6(g) + 0.37 C2H2(g) + 3 CO(g) + 0.31 H2(g) + 150 CH3(g)", "route": "One closed route along that cycle's net flows, for one unit of RuAl2. Others run beside it, so its net reaction needn't be the balance. On balance this route takes up no H2.", "net": {"reaction": "Ru(chd)(CO)3(g) + 2 [Al(CH3)2Cl]2(g) → RuAl2(s) + 2 Al(CH3)Cl2(g) + chd(g) + 3 CO(g) + 6 CH3(g)", "electronic energy, and free energy at 200, 300 and 400 °C with each gas at 1 bar, in eV": {"rev-vdW-DF2": [14.42, 7.29, 5.99, 4.7], "r²SCAN+rVV10": [13.7, 6.58, 5.27, 3.99], "optB88-vdW": [14.45, 7.33, 6.02, 4.74], "RPBE": [12.62, 5.5, 4.19, 2.9]}, "agreement": "The functionals agree on the sign at 300 °C, where they differ by up to 1.83 eV, or 34% of its mean size.", "by_other_methods": {"about": "Enthalpy at 298 K, partly from measurement. The gases and the solid's free atoms are in each method, in Gaussians, with rev-vdW-DF2's vibrations. The atoms condense by their elements' measured enthalpies of sublimation (CRC Handbook, 2000), and a compound forms from its elements in rev-vdW-DF2. It has no spin–orbit coupling, whose lowering of a heavy atom would put deposition further downhill. No rate or simulation uses it. Against the tabulated enthalpies of 12 reductions of gaseous halides and oxides by H₂, the mean absolute error was 0.46 eV (20% of the mean size) in ωB97M-V, 0.55 (23%) in ωB97M(2) and 0.35 (15%) in CCSD(T). So ωB97M-V missed our pass mark (0.5 eV and 15%). On the 26 reactions by which the slabs' methods were checked, the mean absolute error was 0.72 eV (21% of the mean size) in ωB97M-V, 0.85 (25%) in ωB97M(2) and 0.32 (9.4%) in CCSD(T). On the 3 that burn ligands, the mean absolute error was 1.68 eV (2.7% of the mean size) in ωB97M-V, 1.68 (2.7%) in ωB97M(2) and 0.32 (2.1%) in CCSD(T) (on the 1 that gave a value). No scored case had Rh or Ir.", "enthalpy_at_25_°C_eV": {"CCSD(T)": 12.88, "ωB97M-V": 12.9, "ωB97M(2)": 13.78}}}, "doses": [{"dose": "Ru(chd)(CO)3", "sum": "Ru(chd)(CO)3(g) → Ru(CO)2* + chd(g) + CO(g)", "steps": [{"step": "Ru(chd)(CO)3(g) → Ru(chd)(CO)3*", "rev-vdW-DF2": [-1.51, 0.0, 3.7, 3.7, 3.6], "r²SCAN+rVV10": [-1.51, 0.0, 3.7, 3.7, 3.6], "optB88-vdW": [-1.68, 0.0, 3.7, 3.7, 3.6], "RPBE": [0.05, 0.05, -3.4, -3.2, -3.1]}, {"step": "Ru(chd)(CO)3* → Ru(chd)(CO)2* + CO*", "note": "Its top is the highest of several saddles.", "rev-vdW-DF2": [-1.05, 0.59, 5.8, 6.8, 7.6], "r²SCAN+rVV10": [-1.01, 0.61, 5.6, 6.6, 7.4], "optB88-vdW": [-0.98, 0.63, 5.4, 6.5, 7.3], "RPBE": [-1.18, 0.87, 2.8, 4.4, 5.5], "bonds_at_the_saddle": "Ru–C 2.83 Å", "log10_prefactor": 12.0}, {"step": "Ru(chd)(CO)2* → Ru(CO)2* + chd*", "note": "Its lowest proposed path had no saddle. Any further barrier is the height of a pose on that path over the lowest one.", "rev-vdW-DF2": [-0.31, 0.77, 6.3, 7.7, 8.7], "r²SCAN+rVV10": [-0.04, 0.98, 4.0, 5.8, 7.0], "optB88-vdW": [-0.43, 0.62, 7.9, 8.9, 9.7], "RPBE": [-0.56, 0.61, 8.0, 9.1, 9.8], "log10_prefactor": 14.4}, {"step": "chd* → chd(g)", "rev-vdW-DF2": [1.75, 1.75, -0.1, 3.1, 5.3], "r²SCAN+rVV10": [1.69, 1.69, 0.6, 3.7, 5.8], "optB88-vdW": [1.82, 1.82, -0.8, 2.5, 4.8], "RPBE": [0.72, 0.72, 10.9, 12.2, 13.0], "log10_prefactor": 18.5}, {"step": "CO* → CO(g)", "rev-vdW-DF2": [0.86, 0.86, 6.8, 8.2, 9.2], "r²SCAN+rVV10": [0.86, 0.86, 6.7, 8.2, 9.1], "optB88-vdW": [0.88, 0.88, 6.6, 8.0, 9.0], "RPBE": [0.59, 0.59, 9.6, 10.5, 11.1], "log10_prefactor": 15.7}]}, {"dose": "Al(CH3)2Cl", "sum": "2 [Al(CH3)2Cl]2(g) + 8/13 Ru(CO)2* → 2/13 Ru4Al13(s) + 2 Al(CH3)Cl2(g) + 16/13 CO(g) + 6 CH3(g)", "steps": [{"step": "[Al(CH3)2Cl]2(g) → 2 Al(CH3)2Cl*", "times": "2", "rev-vdW-DF2": [-2.27, 0.0, 4.4, 2.6, 1.0], "r²SCAN+rVV10": [-2.47, 0.0, 4.7, 3.8, 2.2], "optB88-vdW": [-2.25, 0.0, 4.5, 3.0, 1.4], "RPBE": [-0.83, 0.0, 1.1, -0.5, -2.0]}, {"step": "Al(CH3)2Cl* → Al(CH3)2* + Cl*", "times": "2", "rev-vdW-DF2": [0.54, 0.54, 7.4, 8.4, 9.1], "r²SCAN+rVV10": [0.68, 0.68, 6.0, 7.2, 8.1], "optB88-vdW": [0.52, 0.52, 7.7, 8.7, 9.3], "RPBE": [0.38, 0.46, 8.2, 9.1, 9.7], "bonds_at_the_saddle": "Al–Cl 3.73 Å", "log10_prefactor": 13.2}, {"step": "Al(CH3)2Cl* → Al(CH3)Cl* + CH3*", "times": "2", "rev-vdW-DF2": [0.43, 0.88, 3.9, 5.6, 6.7], "r²SCAN+rVV10": [0.64, 1.2, 0.5, 2.7, 4.3], "optB88-vdW": [0.36, 0.81, 4.7, 6.2, 7.2], "RPBE": [0.23, 0.79, 4.9, 6.4, 7.4], "bonds_at_the_saddle": "Al–C 3.41 Å", "log10_prefactor": 13.3}, {"step": "Ru(CO)2* → Ru(CO)* + CO*", "times": "8/13", "rev-vdW-DF2": [1.45, 2.0, -8.7, -5.1, -2.5], "r²SCAN+rVV10": [1.65, 2.22, -11.1, -7.0, -4.2], "optB88-vdW": [1.36, 1.98, -8.6, -5.0, -2.4], "RPBE": [1.35, 2.21, -11.0, -7.0, -4.1], "bonds_at_the_saddle": "Ru–C 3.40 Å", "log10_prefactor": 12.5}, {"step": "Al(CH3)2* → Al(CH3)* + CH3*", "times": "2", "rev-vdW-DF2": [0.34, 0.6, 6.4, 7.4, 8.2], "r²SCAN+rVV10": [0.66, 0.93, 2.8, 4.5, 5.7], "optB88-vdW": [0.33, 0.55, 6.9, 7.9, 8.6], "RPBE": [0.27, 0.68, 5.5, 6.7, 7.6], "bonds_at_the_saddle": "Al–C 3.56 Å", "log10_prefactor": 12.7}, {"step": "Al(CH3)Cl* + Cl* → Al(CH3)Cl2*", "times": "2", "rev-vdW-DF2": [-0.48, 0.04, 11.6, 11.7, 11.8], "r²SCAN+rVV10": [-0.62, 0.04, 11.6, 11.7, 11.8], "optB88-vdW": [-0.45, 0.04, 11.6, 11.7, 11.8], "RPBE": [-0.32, 0.13, 10.7, 11.0, 11.1], "bonds_at_the_saddle": "Al–Cl 3.89 Å", "log10_prefactor": 12.1}, {"step": "Al(CH3)Cl2* → Al(CH3)Cl2(g)", "times": "2", "rev-vdW-DF2": [2.19, 2.19, -4.9, -1.0, 1.8], "r²SCAN+rVV10": [2.31, 2.31, -6.1, -2.0, 0.9], "optB88-vdW": [2.25, 2.25, -5.4, -1.4, 1.4], "RPBE": [1.35, 1.35, 4.1, 6.5, 8.1], "log10_prefactor": 18.3}, {"step": "Ru(CO)* → Ru* + CO*", "times": "8/13", "rev-vdW-DF2": [1.42, 1.91, -8.1, -4.6, -2.2], "r²SCAN+rVV10": [1.49, 1.99, -9.0, -5.4, -2.8], "optB88-vdW": [1.35, 1.91, -8.1, -4.6, -2.2], "RPBE": [1.37, 2.17, -10.9, -7.0, -4.2], "bonds_at_the_saddle": "Ru–C 3.42 Å", "log10_prefactor": 12.2}, {"step": "Al(CH3)* → Al* + CH3*", "times": "2", "rev-vdW-DF2": [-0.21, 0.18, 10.7, 11.0, 11.3], "r²SCAN+rVV10": [-0.04, 0.4, 8.4, 9.1, 9.6], "optB88-vdW": [-0.28, 0.11, 11.5, 11.7, 11.8], "RPBE": [-0.32, 0.21, 10.4, 10.8, 11.1], "bonds_at_the_saddle": "Al–C 2.97 Å", "log10_prefactor": 12.7}, {"step": "CO* → CO(g)", "times": "16/13", "values": "as above"}, {"step": "CH3* → CH3(g)", "times": "6", "rev-vdW-DF2": [2.35, 2.35, -8.4, -4.3, -1.4], "r²SCAN+rVV10": [2.12, 2.12, -5.9, -2.2, 0.3], "optB88-vdW": [2.38, 2.38, -8.7, -4.5, -1.6], "RPBE": [2.03, 2.03, -5.0, -1.5, 1.0], "log10_prefactor": 16.4}, {"step": "Ru* → Ru(s)", "times": "8/13", "reaction_energy_eV": {"rev-vdW-DF2": -1.54, "r²SCAN+rVV10": -1.83, "optB88-vdW": -1.37, "RPBE": -1.11}}, {"step": "4/13 Ru(s) + Al* → 1/13 Ru4Al13(s)", "times": "2", "reaction_energy_eV": {"rev-vdW-DF2": -1.43, "r²SCAN+rVV10": -1.78, "optB88-vdW": -1.38, "RPBE": -1.39}}]}, {"dose": "H2", "sum": "2/13 Ru4Al13(s) + 5/13 Ru(CO)2* → RuAl2(s) + 10/13 CO(g)", "steps": [{"step": "Ru(CO)2* → Ru(CO)* + CO*", "times": "5/13", "values": "as above"}, {"step": "Ru(CO)* → Ru* + CO*", "times": "5/13", "values": "as above"}, {"step": "CO* → CO(g)", "times": "10/13", "values": "as above"}, {"step": "Ru* → Ru(s)", "times": "5/13", "values": "as above"}, {"step": "1/5 Ru4Al13(s) → 4/5 RuAl2(s) + Al*", "times": "5/4", "reaction_energy_eV": {"rev-vdW-DF2": 0.85, "r²SCAN+rVV10": 1.13, "optB88-vdW": 0.81, "RPBE": 0.8}}, {"step": "4/13 Ru(s) + Al* → 1/13 Ru4Al13(s)", "times": "5/4", "values": "as above"}]}]}, "competing_reactions": {"fastest_steps_of_each_reactant_and_ligand": {"Ru(chd)(CO)3*": [{"step": "Ru(chd)(CO)3* → Ru(chd)(CO)2* + CO*", "values": "as above"}, {"step": "Ru(chd)(CO)3* → Ru(cyclo[CH2CHCHCHCHCH])(CO)3* + H*", "rev-vdW-DF2": [-0.2, 0.97, 5.1, 6.7, 7.8], "r²SCAN+rVV10": [0.09, 1.05, 4.3, 6.0, 7.2], "optB88-vdW": [-0.24, 0.98, 5.0, 6.6, 7.7], "RPBE": [-0.09, 0.93, 5.5, 7.0, 8.1], "bonds_at_the_saddle": "C–H 1.65 Å", "log10_prefactor": 15.2}, {"step": "Ru(chd)(CO)3* → Ru(chd)(CO)3(g)", "rev-vdW-DF2": [1.51, 1.51, 3.4, 6.2, 8.1], "r²SCAN+rVV10": [1.51, 1.51, 3.4, 6.2, 8.1], "optB88-vdW": [1.68, 1.68, 1.6, 4.7, 6.8], "RPBE": [-0.05, 0.0, 13.0, 13.1, 13.1], "log10_prefactor": 19.5}], "Al(CH3)2Cl*": [{"step": "Al(CH3)2Cl* → Al(CH3)2* + Cl*", "values": "as above"}, {"step": "Al(CH3)2Cl* → Al(CH3)Cl* + CH3*", "values": "as above"}, {"step": "Al(CH3)2Cl* → Al(CH3)2Cl(g)", "rev-vdW-DF2": [1.77, 1.77, 0.4, 3.6, 5.7], "r²SCAN+rVV10": [1.95, 1.95, -1.5, 2.0, 4.4], "optB88-vdW": [1.79, 1.79, 0.3, 3.4, 5.6], "RPBE": [0.88, 0.88, 9.9, 11.4, 12.4], "log10_prefactor": 19.2}], "H2*": [{"step": "H2* → H2(g)", "rev-vdW-DF2": [0.05, 0.05, 11.7, 11.7, 11.6], "r²SCAN+rVV10": [0.04, 0.04, 11.8, 11.7, 11.6], "optB88-vdW": [0.06, 0.06, 11.6, 11.6, 11.5], "RPBE": [-0.01, 0.0, 12.3, 12.1, 12.0], "log10_prefactor": 12.1}, {"step": "H2* → 2 H*", "rev-vdW-DF2": [-0.34, 0.86, 1.5, 2.9, 3.9], "r²SCAN+rVV10": [-0.15, 0.84, 1.6, 3.0, 4.0], "optB88-vdW": [-0.44, 0.91, 0.9, 2.4, 3.4], "RPBE": [-0.33, 0.98, 0.2, 1.8, 3.0], "bonds_at_the_saddle": "H–H 1.11 Å", "log10_prefactor": 10.4}], "chd*": [{"step": "chd* → cyclo[CH2CHCHCHCHCH]* + H*", "rev-vdW-DF2": [0.14, 1.09, 3.0, 4.9, 6.2], "r²SCAN+rVV10": [0.38, 1.2, 1.8, 3.9, 5.4], "optB88-vdW": [0.06, 1.07, 3.3, 5.1, 6.4], "RPBE": [0.17, 1.1, 2.9, 4.8, 6.1], "bonds_at_the_saddle": "C–H 1.85 Å", "log10_prefactor": 14.5}, {"step": "chd* → chd(g)", "values": "as above"}], "CO*": [{"step": "CO* → CO(g)", "values": "as above"}, {"step": "CO* → C* + O*", "rev-vdW-DF2": [-0.47, 0.68, 4.5, 5.7, 6.5], "r²SCAN+rVV10": [-0.29, 0.87, 2.5, 4.0, 5.1], "optB88-vdW": [-0.59, 0.61, 5.3, 6.3, 7.0], "RPBE": [-0.27, 1.0, 1.1, 2.9, 4.1], "bonds_at_the_saddle": "C–O 2.13 Å", "log10_prefactor": 11.7}], "CH3*": [{"step": "CH3* → CH2* + H*", "rev-vdW-DF2": [0.78, 1.94, -7.1, -3.8, -1.4], "r²SCAN+rVV10": [1.02, 2.0, -7.7, -4.3, -1.8], "optB88-vdW": [0.7, 2.04, -8.2, -4.7, -2.2], "RPBE": [0.83, 2.09, -8.7, -5.1, -2.5], "bonds_at_the_saddle": "C–H 1.45 Å", "log10_prefactor": 13.3}, {"step": "CH3* → CH3(g)", "values": "as above"}]}, "the_precursor_alone": {"about": "One dose and purge of the precursor on the clean face at 400 °C, in rev-vdW-DF2's simulation.", "gases_given_off_less_taken_up_per_nm2": {"Ru(chd)(CO)3(g)": -3.6, "CO(g)": 3.3, "C6H6(g)": 3.0, "H2(g)": 2.4, "chd(g)": 0.58, "CH3(g)": 0.29, "CH4(g)": 0.043}, "left_on_each_nm2": {"Ru(CO)2*": 3.5, "O*": 0.37, "Ru(CO)*": 0.069}, "one_of_its_routes": "Ru(chd)(CO)3(g) → Ru(CO)2* + C6H6(g) + CO(g) + H2(g)", "steps": [{"step": "Ru(chd)(CO)3(g) → Ru(chd)(CO)3*", "values": "as above"}, {"step": "Ru(chd)(CO)3* → Ru(cyclo[CH2CHCHCHCHCH])(CO)3* + H*", "values": "as above"}, {"step": "Ru(cyclo[CH2CHCHCHCHCH])(CO)3* → Ru(CO)3* + cyclo[CH2CHCHCHCHCH]*", "rev-vdW-DF2": [-1.98, 0.07, 12.1, 12.3, 12.4], "r²SCAN+rVV10": [-1.94, 0.07, 12.1, 12.3, 12.4], "optB88-vdW": [-1.98, 0.06, 12.2, 12.3, 12.4], "RPBE": [-2.31, 0.02, 12.6, 12.7, 12.7], "bonds_at_the_saddle": "Ru–C 2.73 Å", "log10_prefactor": 12.9}, {"step": "cyclo[CH2CHCHCHCHCH]* → C6H6* + H*", "rev-vdW-DF2": [-0.07, 0.96, 4.8, 6.6, 7.8], "r²SCAN+rVV10": [-0.02, 0.88, 5.7, 7.2, 8.3], "optB88-vdW": [-0.11, 0.94, 5.0, 6.7, 7.8], "RPBE": [-0.12, 0.84, 6.1, 7.6, 8.6], "bonds_at_the_saddle": "C–H 1.70 Å", "log10_prefactor": 15.0}, {"step": "C6H6* → C6H6(g)", "rev-vdW-DF2": [1.11, 1.11, 5.1, 7.1, 8.5], "r²SCAN+rVV10": [1.0, 1.0, 6.4, 8.2, 9.4], "optB88-vdW": [1.15, 1.15, 4.8, 6.8, 8.3], "RPBE": [0.08, 0.08, 13.0, 13.1, 13.1], "log10_prefactor": 16.9}, {"step": "Ru(CO)3* → Ru(CO)2* + CO*", "rev-vdW-DF2": [0.96, 1.55, -3.7, -0.9, 1.1], "r²SCAN+rVV10": [1.18, 1.76, -6.0, -2.8, -0.6], "optB88-vdW": [0.87, 1.52, -3.4, -0.7, 1.2], "RPBE": [0.83, 1.77, -6.1, -2.9, -0.6], "bonds_at_the_saddle": "Ru–C 3.48 Å", "log10_prefactor": 12.7}, {"step": "CO* → CO(g)", "values": "as above"}, {"step": "2 H* → H2*", "rev-vdW-DF2": [0.34, 1.19, 0.7, 2.8, 4.3], "r²SCAN+rVV10": [0.15, 1.0, 2.8, 4.5, 5.8], "optB88-vdW": [0.44, 1.35, -1.0, 1.4, 3.2], "RPBE": [0.33, 1.31, -0.6, 1.8, 3.5], "bonds_at_the_saddle": "H–H 1.11 Å", "log10_prefactor": 13.3}, {"step": "H2* → H2(g)", "values": "as above"}]}, "by_thermodynamics": {"about": "Each reactant's most favourable overall reaction by itself or with the film, whatever its rate, among the calculated solids and this network's gases, by rev-vdW-DF2's free energy at 300 °C.", "Ru(chd)(CO)3": {"reaction": "2 RuAl(s) + Ru(chd)(CO)3(g) → Al2O3(s) + 3 Ru(s) + 7 C(s) + 2 CH4(g)", "electronic energy, and free energy at 200, 300 and 400 °C with each gas at 1 bar, in eV": {"rev-vdW-DF2": [-11.37, -11.2, -11.16, -11.09], "r²SCAN+rVV10": [-12.07, -11.9, -11.85, -11.79], "optB88-vdW": [-11.87, -11.71, -11.66, -11.59], "RPBE": [-8.23, -8.06, -8.02, -7.95]}, "agreement": "The functionals agree on the sign at 300 °C, where they differ by up to 3.83 eV, or 36% of its mean size."}, "Al(CH3)2Cl": {"reaction": "4/3 RuAl(s) + Al(CH3)2Cl(g) → 2/3 Ru2Al3(s) + 1/3 AlCl3(s) + 1/2 C(s) + 3/2 CH4(g)", "electronic energy, and free energy at 200, 300 and 400 °C with each gas at 1 bar, in eV": {"rev-vdW-DF2": [-1.63, -1.45, -1.41, -1.38], "r²SCAN+rVV10": [-1.81, -1.62, -1.59, -1.55], "optB88-vdW": [-1.58, -1.39, -1.36, -1.32], "RPBE": [-1.16, -0.98, -0.95, -0.91]}, "agreement": "The functionals agree on the sign at 300 °C, where they differ by up to 0.64 eV, or 48% of its mean size."}, "H2": "none"}, "decomposition_in_the_gas": {"method": "Single points in Gaussian bases in our DFT code, on PBE0-D3(BJ) structures, for the single steps that a search with the learned potential OrbMol-v2 found likeliest. Saddles have transition-state theory's rates, and bonds that break without one a ceiling, from rejoining at every collision. The rates are for 10 Pa of the vapour in 100 Pa of N2, and are forward ones alone, so less is lost where the products rejoin. Surfaces, chains and routes of several steps aren't counted, and can be far faster. Against 5 measured rates of silanes' and aluminium alkyls' eliminations at high pressure, the rates were off by a mean factor of 18.1 in ωB97M-V, 19.8 in PBE0-D3(BJ) and 86.0 in r²SCAN-D4. As free-energy barriers, in ωB97M-V, 8 differences between them of over 0.2 eV (0.68 on average) were 29% off, and 100% had the right sign. So ωB97M-V missed our pass mark (tenfold, with differences under 50% off and 85% right in sign). No transition metal's rate was checked, nor the slowing at low pressure. These rates aren't in the simulation.", "Ru(chd)(CO)3": {"fastest_at_400_°C": "Ru(chd)(CO)3 → Ru(chd)(CO)2 + CO", "doubts": ["A cyclic diene can pass its hydrogens to the metal and on to another ligand, or lose them as H2, in several steps, which the total lacks."], "log10 of a ceiling on the calculated channels' forward rate per second at 200, 300 and 400 °C": {"ωB97M-V": [0.9, 4.0, 5.7], "PBE0-D3(BJ)": [-1.1, 2.3, 4.6], "r²SCAN-D4": [-1.6, 1.9, 4.3], "ωB97M(2)": [-0.6, 2.7, 4.9], "CCSD(T)": [0.6, 3.7, 5.6]}}, "Al(CH3)2Cl": {"fastest_at_400_°C": "Al(CH3)2Cl → Al(CH3)Cl + CH3", "doubts": ["Some of these results are doubtful; see the notes after them."], "log10 of a ceiling on the calculated channels' forward rate per second at 200, 300 and 400 °C": {"ωB97M-V": [-21.8, -14.8, -9.9], "PBE0-D3(BJ)": [-19.4, -12.7, -8.2], "r²SCAN-D4": [-18.0, -11.5, -7.2], "ωB97M(2)": [-21.3, -14.4, -9.6], "CCSD(T)": [-20.6, -13.8, -9.1]}, "notes_on_the_results": {"doubts": ["The splitting of Al2(CH3)4Cl2 isn't counted as decomposition. In ωB97M-V, 0.942% of the formula units in 10 Pa are single Al(CH3)2Cl at 100 °C, and 100% at 400 °C. The total lacks their reactions with each other, and the oligomers' own channels."]}}, "H2": {"fastest_at_400_°C": "H2 → 2 H", "log10 of a ceiling on the calculated channels' forward rate per second at 200, 300 and 400 °C": {"ωB97M-V": [-39.8, -31.6, -25.8], "PBE0-D3(BJ)": [-38.0, -30.1, -24.5], "r²SCAN-D4": [-39.4, -31.3, -25.6], "ωB97M(2)": [-39.8, -31.6, -25.8], "CCSD(T)": [-40.2, -31.9, -26.1]}}}}, "simulated_growth": {"about": "Simulated every 25 °C. Growth is the metal's atoms a nm² in the last cycle, and counts from 0.15. It's unlimited, as in chemical vapour deposition, if it's over 30 or if a dose of the precursor by itself still deposits over a quarter as much after 200 to 1,900 s of it, on the shared steps, which lack any traps or routes that this cycle's add. That deposit may then still be changing, by tenfold or more. What one reactant deposits otherwise is named at about that share, and etching is a net loss of the metal. Such rates assume an endless supply of gas. Self-limited growth needn't be saturated, since the cycle may clear the residues that stop a reactant by itself. A window is where growth is self-limited, the metal's share of the deposit is within 9 at.% of the film's, the precursor doesn't go on depositing with its residues, and no foreign solid is named. One is named only if it's favoured at the end of every dose (in unlimited growth, of the precursor's), among the elements and the incomplete set of compounds, nearly all binary, that were calculated. The face also has to hold over one atom a nm² of each of its foreign elements, even if only in whole ligands, so a solid may be favoured within a window too. Of several, the one that gains most for each of its atoms is named, though another may be more stable. All four functionals put every checked deposition from a halide, a carbonyl or RuO4 too far uphill, by about half of its enthalpy's mean size, so a lack of growth, or etching, may be false even where they agree.", "doubt": "Any metal from the precursor by itself grows at this compound face's rates, though it would soon cover the face, so such growth may be false. The precursor's carbon has no sink in the model's main runs, so any that stays shuts the face, and limits the growth by assumption. A lack of deposition by the precursor alone, or a window's upper end, is therefore no sign that it's stable. In the other limit, if its carbon can also become graphite with no barrier, which may be too easy, the precursor alone first goes on depositing at 425 °C in rev-vdW-DF2. Only bare C atoms and chains become graphite, so any other fragments can jam the face, and delay that by over 100 K.", "rev-vdW-DF2": {"°C": [100, 150, 200, 250, 300, 350, 400], "Ru in a cycle": [0, 0, 0, 0, 0, 0.017], "Al in a cycle": [0, 0, 0, 0, 0.04], "Ru from the precursor alone, with no sink for its carbon": [0, 0, 0, 0, 0, 0, 0.054], "Ru from the precursor alone, if its residues can form solids, and its carbon graphite, with no barrier": [0, 0, 0, 0, 0, 0, 0.054], "still_changing_in_the_last_cycle": "200 °C", "C left in broken ligands by its first dose": [0], "at_375_°C_where_the_cycles_give_no_growth": {"left_on_each_nm2": {"Ru(CO)2*": 2.7, "Cl*": 1.5, "Al*": 0.97}, "most_limiting_step": "Ru(CO)2* → Ru(CO)* + CO*, in the dose and purge of Al(CH3)2Cl. Its barrier on the bare face is 2.00 eV. Made ten times faster both ways, it raises the growth a few cycles later from 0.081 to 0.23, the most of 33 tried that pile up no residue. Over the last 20 of 200 more cycles the mean growth is 0.25 with that haste, and 0.081 without."}}, "r²SCAN+rVV10": {"outcomes": {"50 to 200 °C": "no growth of RuAl, with solid C favoured", "225 to 250 °C": "no growth of RuAl, with solid Al2O3 favoured", "275 °C": "no growth of RuAl, with solid Al2O3 favoured; the co-reactant by itself, from the clean face, goes on depositing its own metal", "300 to 450 °C": "the cycles deposit an excess of the co-reactant's metal, with solid Al2O3 favoured; the co-reactant by itself, from the clean face, goes on depositing its own metal", "475 to 500 °C": "the cycles deposit an excess of the co-reactant's metal, off the film's composition, with solid Al2O3 favoured; the co-reactant by itself, from the clean face, goes on depositing its own metal", "525 to 650 °C": "unlimited growth, off the film's composition, with solid Al2O3 favoured; the co-reactant by itself, from the clean face, goes on depositing its own metal"}, "°C": [100, 150, 200, 250, 300, 350, 400], "Ru in a cycle": [0, 0, 0, 0, 0, 0, 0.0089], "Al in a cycle": [0, 0, 0.026, 0.027, 98], "Ru from the precursor alone, with no sink for its carbon": [0, 0, 0, 0, 0, 0, 0], "Ru from the precursor alone, if its residues can form solids, and its carbon graphite, with no barrier": [0, 0, 0, 0, 0, 0, 0], "atoms from Al(CH3)2Cl alone, in one dose after a long exposure of the clean face": [0, 0, 0.0052, 0.052, 97], "still_changing_in_the_last_cycle": "200 to 225 °C", "C left in broken ligands by its first dose": [0, 0]}, "optB88-vdW": {"outcomes": {"50 to 200 °C": "no growth of RuAl, with solid C favoured", "225 to 375 °C": "no growth of RuAl, with solid Al2O3 favoured", "400 to 425 °C": "self-limited growth, off the film's composition, with solid C favoured", "450 to 475 °C": "unlimited growth, off the film's composition, with solid Al2O3 favoured", "500 °C": "unlimited growth, off the film's composition, with solid C favoured", "525 to 575 °C": "unlimited growth, off the film's composition, with solid C favoured; a dose converts or removes nearly all of the main solid within reach, so the amounts may depend on that assumed depth", "600 to 650 °C": "unlimited growth, off the film's composition, with solid C favoured"}, "°C": [100, 150, 200, 250, 300, 350, 400], "Ru in a cycle": [0, 0, 0, 0, 0, 0.021, 0.34], "Al in a cycle": [0, 0, 0.022, 0, 0, 0.045], "Ru from the precursor alone, with no sink for its carbon": [0, 0, 0, 0, 0, 0, 0.065], "Ru from the precursor alone, if its residues can form solids, and its carbon graphite, with no barrier": [0, 0, 0, 0, 0, 0, 0.065], "still_changing_in_the_last_cycle": "225 °C", "C left in broken ligands by its first dose": [0], "at_375_°C_where_the_cycles_give_no_growth": {"left_on_each_nm2": {"Ru(CO)2*": 2.5, "Cl*": 1.9, "Ru(CO)*": 1.5, "O*": 0.12}, "most_limiting_step": "Ru(CO)2* → Ru(CO)* + CO*, in the dose and purge of Al(CH3)2Cl. Its barrier on the bare face is 1.98 eV. Made ten times faster both ways, it raises the growth a few cycles later from 0.099 to 0.25, the most of 27 tried that pile up no residue. Over the last 20 of 200 more cycles the mean growth is 0.27 with that haste, and 0.1 without."}}, "RPBE": {"°C": [100, 150, 200, 250, 300, 350, 400], "Ru in a cycle": [0, 0, 0, 0, 0, 0, 0], "Al in a cycle": [0, 0.0068, 0.015, 0.16, 2.5, 22, 96], "Ru from the precursor alone, with no sink for its carbon": [0, 0, 0, 0, 0, 0, 0], "Ru from the precursor alone, if its residues can form solids, and its carbon graphite, with no barrier": [0, 0, 0, 0, 0, 0, 0], "atoms from Al(CH3)2Cl alone, in one dose after a long exposure of the clean face": [0, 0, 0.015, 0.14, 2.3, 22, 96], "still_changing_in_the_last_cycle": "175 and 225 to 250 °C", "C left in broken ligands by its first dose": [0, 0, 0, 0, 0, 0, 0], "at_275_°C_where_the_cycles_give_no_growth": {"left_on_each_nm2": {"Al*": 5.8, "CH3*": 0.95}}}, "rev-vdW-DF2, if every adsorbate crowds every other": {"50 to 175 °C": "no growth of RuAl, with solid C favoured", "200 to 325 °C": "no growth of RuAl, with solid Al2O3 favoured", "350 °C": "the cycles deposit an excess of the co-reactant's metal, with solid Al2O3 favoured; the co-reactant by itself, from the clean face, goes on depositing its own metal", "375 °C": "the cycles deposit an excess of the co-reactant's metal, with solid C favoured; the co-reactant by itself, from the clean face, goes on depositing its own metal", "400 °C": "growth, off the film's composition, with solid C favoured; the co-reactant by itself, from the clean face, goes on depositing its own metal", "425 to 475 °C": "unlimited growth, off the film's composition, with solid Al2O3 favoured; the co-reactant by itself, from the clean face, goes on depositing its own metal", "500 to 525 °C": "unlimited growth, off the film's composition, with solid C favoured; the co-reactant by itself, from the clean face, goes on depositing its own metal", "550 to 575 °C": "unlimited growth, off the film's composition, with solid Al2O3 favoured; the co-reactant by itself, from the clean face, goes on depositing its own metal", "600 to 650 °C": "unlimited growth, off the film's composition, with solid C favoured; the co-reactant by itself, from the clean face, goes on depositing its own metal"}, "rev-vdW-DF2, if a metal atom can join or leave the film with one halogen, as at a kink": {"50 to 175 °C": "no growth of RuAl, with solid C favoured", "200 to 350 °C": "no growth of RuAl, with solid Al2O3 favoured", "375 °C": "no growth of RuAl, with solid C favoured", "400 to 450 °C": "self-limited growth, off the film's composition, with solid C favoured", "475 to 525 °C": "unlimited growth, off the film's composition, with solid Al2O3 favoured; the co-reactant by itself, from the clean face, goes on depositing its own metal", "550 °C": "unlimited growth, off the film's composition, with solid C favoured; the co-reactant by itself, from the clean face, goes on depositing its own metal", "575 to 650 °C": "unlimited growth, off the film's composition, with solid C favoured"}}, "one_simulated_cycle": {"about": "Cycle 69 of rev-vdW-DF2's simulation at 400 °C, on each nm². Only the largest amounts are given.", "doses": [{"dose": "Ru(chd)(CO)3", "gases_given_off_less_taken_up": {"CO(g)": 0.39, "Ru(chd)(CO)3(g)": -0.28, "C6H6(g)": 0.2, "H2(g)": 0.2, "chd(g)": 0.081, "AlCl(g)": 0.041}, "left_after_its_purge": {"Ru(CO)2*": 2.8, "Ru(CO)*": 1.2, "Al*": 1.1, "Cl*": 0.9}, "change_in_solids": {"RuAl2(s)": 0.11}}, {"dose": "Al(CH3)2Cl", "gases_given_off_less_taken_up": {"Al(CH3)2Cl(g)": -38000, "Al(CH3)Cl2(g)": 19000, "Al(CH3)3(g)": 19000, "CH3(g)": 43, "AlCl(g)": 20, "[Al(CH3)2Cl]2(g)": -11, "AlH(CH3)2(g)": 0.66}, "left_after_its_purge": {"Ru(CO)2*": 2.6, "Cl*": 1.4, "Al*": 1.4, "Ru(CO)*": 1.2, "C2*": 0.11}, "change_in_solids": {"RuAl2(s)": -0.39, "Ru4Al13(s)": 0.12, "RuAl6(s)": 0.021}}, {"dose": "H2", "gases_given_off_less_taken_up": {"AlCl(g)": 0.42, "CO(g)": 0.23, "H2(g)": -0.11, "C2H2(g)": 0.1}, "left_after_its_purge": {"Ru(CO)2*": 2.5, "Ru(CO)*": 1.2, "Al*": 1.2, "Cl*": 0.94}, "change_in_solids": {"RuAl2(s)": 0.46, "Ru4Al13(s)": -0.084}}]}, "simulated_window_up_to_400_°C": {"rev-vdW-DF2": "none", "r²SCAN+rVV10": "none", "optB88-vdW": "none", "RPBE": "none", "agreement": "No functional has one.", "rev-vdW-DF2, if every adsorbate crowds every other": "none", "rev-vdW-DF2, if a metal atom can join or leave the film with one halogen, as at a kink": "none", "self-limited growth, without the window's other conditions": {"rev-vdW-DF2": "400 °C", "r²SCAN+rVV10": "none", "optB88-vdW": "400 °C", "RPBE": "none"}}}